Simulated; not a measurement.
{"formula": "CaTi5O11", "space_group": "Pnma", "property": "vacancy", "of": {"defect": "O vacancy", "site": ["O", "4c", 0.4235, 0.25, 0.5015], "charge": 0}, "method": {"name": "r²SCAN supercell, relaxed in a fixed cell", "program": "dft", "known_error": "In 25 pure metals the vacancy's energy was 0.3 eV from the measured one on average and up to 1.1 eV off, and O's in twelve oxides 0.8 eV and up to 1.9; no alloy or metallic compound was checked, and of magnetic compounds only two oxides, whose O vacancies were 0.3 and 0.9 eV too high."}, "notes": ["It is in a supercell of 204 atoms that repeats every 11.3 Å.", "In the compound the chemical potential of O is at most its element's, and wherever it is lower, the vacancy costs less by as much.", "Only the neutral defect was calculated, though in a crystal with a gap a charged one may cost less.", "An element's sites are numbered in the order in which the structure lists them.", "The remaining notes are on the crystal's structure and ground state.", "In a wide-gap oxide of Ti, V, Nb, Ta, Mo or W, the gap in r²SCAN is typically 0 to 15% below the measured edge of absorption, by our tests."], "values": {"formation_energy_with_its_atom_put_in_its_element_eV": 4.76, "the_same_with_no_atom_moved_eV": 5.86, "element_as": "O₂ molecules", "change_of_net_moment_muB": null}, "structure": {"cell": {"a": 12.047, "b": 17.791, "c": 3.767}, "sites": [["Ca", "4c", 0.1191, 0.25, 0.0066], ["Ti", "4c", 0.4067, 0.25, 0.9729], ["Ti", "8d", 0.0668, 0.0775, 0.5004], ["Ti", "8d", 0.2283, 0.5752, 0.5007], ["O", "4c", 0.4235, 0.25, 0.5015], ["O", "8d", 0.0456, 0.1779, 0.5013], ["O", "8d", 0.0793, 0.5452, 0.5003], ["O", "8d", 0.1063, 0.0765, 0.0007], ["O", "8d", 0.2097, 0.675, 0.4993], ["O", "8d", 0.2403, 0.0544, 0.5006]], "relaxed_in": "r²SCAN", "starting_structure": "a calculated one from the Materials Cloud three-dimensional crystals database, as copied in the data set Massive Atomic Diversity"}, "ground_state": {"method": "r²SCAN", "program": "dft", "energy_above_hull_meV_per_atom": 1, "magnetic_order": "none"}, "notes_on_the_results": {"notes": ["Of the sites that DFT relaxed, the cheapest is O1.", "Relaxing moves the nearest atoms: 2 Ti by 0.06 to 0.26 Å outwards.", "It has a moment of 1.33 μB. This cell's electrons don't divide between the spins in whole numbers, as a lone defect's would, so its moment is unsure. The crystal's gap in r²SCAN is 3.02 eV, and the vacancy leaves 2.0 electrons in levels about 0.1 eV under the conduction band. In so small a cell, the vacancy's energy can lie 0.5 eV from a lone one's.", "A learned potential (PET-OMat) gave DFT its first guesses, and found no other low minimum by pushing the atoms around this vacancy. Also relaxed: O2, 0.60 eV higher (its largest move is Ti's 0.43 Å and its highest filled level lies about 2.9 eV above the valence band); O4, 0.78 eV higher (its largest move is O's 0.13 Å and its highest filled level lies about 2.4 eV above the valence band); O5 from its first guess, 1.23 eV higher (its largest move is Ti's 0.46 Å and its highest filled level lies about 2.9 eV above the valence band); O5 from the undistorted crystal, 1.51 eV higher. Further sites were relaxed only with that potential, which puts O3 and O6 higher, though it can misrank them."]}, "run_times": {"this_property": ["Choice of a supercell: 2 s on 16 vCPUs (AMD EPYC).", "The learned potential PET-OMat, relaxations of a supercell with a vacancy (203 atoms, 6 defect positions): 3.8 min on 16 vCPUs (Intel Xeon).", "r²SCAN relaxation in a fixed cell, 12 runs (4 k-points): from 2.1 min (203 atoms, 6 steps) to 8.8 min (203 atoms, spin-polarised, 10 steps) on 16 vCPUs (AMD EPYC), summing to 63 min.", "r²SCAN single point, 25 runs: from 21 s (68 atoms, 24 k-points) to 6.2 min (203 atoms, 4 k-points, spin-polarised) on 16 vCPUs (AMD EPYC), summing to 96 min.", "r²SCAN single point (68 atoms, 12 k-points): 39 s on 4 vCPUs (AMD EPYC).", "Together these used 43 vCPU-hours.", "Its runs, timed or not, include those on the perfect crystal, but not any shared ones behind its element's energy."]}}